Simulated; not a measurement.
{"formula": "SrMg2Sb2", "space_group": "P-3m1", "property": "surface energy and band edges", "of": {"face": "(1 0 -1 1)", "termination": "Mg, with Sb at 0.79 Å beneath it as cut"}, "method": {"name": "r²SCAN+rVV10 on a slab, with HSE06 for the band edges that are marked so", "program": "dft", "known_error": "In our tests on ten faces, ionisation energies were on average 0.4 eV off in HSE06 and 0.8 in r²SCAN, and up to 1.1 and 1.7 too low (MgO), and seven faces' affinities 0.3 and 0.4 eV off on average, and up to 0.9 and 1.2; the surface energy is untested."}, "notes": ["The cut breaks 4.8 Mg–Sb (2.86 Å) and 4.8 Sr–Sb (3.38 Å) bonds per nm², besides 9.6 Sr–Mg (3.98 Å) and 2.4 Mg–Mg (3.37 Å) contacts, for the two new faces together.", "The slab is bare and stoichiometric. A learned potential (PET-OMat) chose its cut and starting positions, from which r²SCAN+rVV10 relaxed it, with its middle held. A reconstruction may have been missed.", "The remaining notes are on the crystal's structure and ground state.", "The gap in r²SCAN+rVV10 is typically 20 to 30% too narrow, by our tests.", "With spin–orbit coupling a gap in r²SCAN+rVV10 is usually too narrow, so it needn't be nearer the real one than the gap without."], "values": {"surface_energy_J_per_m2": 0.55, "ionisation_energy_eV": 3.93, "electron_affinity_eV": 2.62, "ionisation_energy_hse06_eV": 4.02, "electron_affinity_hse06_eV": 2.52, "gap_at_face_eV": 1.31, "tensile_surface_stress_averaged_over_directions_N_per_m": 0.3, "outer_atoms_move_out_from_slab_middle_A": {"Mg": -0.39}}, "structure": {"cell": {"a": 4.708, "c": 7.821}, "sites": [["Sr", "1a", 0, 0, 0], ["Mg", "2d", "1/3", "2/3", 0.3723], ["Sb", "2d", "1/3", "2/3", 0.7429]], "relaxed_in": "r²SCAN+rVV10", "starting_structure": "a measured one from the Crystallography Open Database", "slab": {"atoms": 30, "thickness_A": 21.7, "surface_cell": {"a": 4.71, "b": 9.13, "gamma": 75.1}}}, "ground_state": {"method": "r²SCAN+rVV10", "program": "dft", "energy_above_hull_meV_per_atom": 0, "magnetic_order": "none"}, "notes_on_the_results": {"notes": ["The values leave out spin–orbit coupling, which takes the crystal's gap from 1.31 to 1.10 eV, and can move both band edges."]}, "run_times": {"this_property": ["The learned potential PET-OMat, first guess at the structure, which DFT may not use (5 atoms): 8 s on 4 vCPUs (AMD EPYC).", "The learned potential PET-OMat, screening and relaxations of candidate slabs, 3 runs (at most 128 atoms): from 17 s (1 face) to 2.6 min (12 faces) on 16 vCPUs, summing to 3.4 min.", "r²SCAN+rVV10 relaxation in a fixed cell, 7 runs (cell with vacuum): from 7 s (15 atoms, 16 k-points, 2 steps) to 85 s (80 atoms, 4 k-points, 4 steps) on 16 vCPUs (AMD EPYC), summing to 4.2 min.", "r²SCAN+rVV10 relaxation in a fixed cell (10 atoms, 16 k-points, cell with vacuum, 4 steps): 7 s on 4 vCPUs (AMD EPYC).", "r²SCAN+rVV10 single point, 8 runs (cell with vacuum): from 13 s (20 atoms, 15 k-points) to 69 s (80 atoms, 6 k-points) on 16 vCPUs (AMD EPYC), summing to 3.9 min.", "r²SCAN+rVV10 single point, 8 runs: from 4 s (5 atoms, 100 k-points) to 10 s (20 atoms, 9 k-points, cell with vacuum) on 4 vCPUs (AMD EPYC), summing to 49 s.", "r²SCAN+rVV10 single point with band energies, 4 runs (cell with vacuum): from 9 s (15 atoms, 25 k-points, bands at 12 k-points) to 2.4 min (80 atoms, 6 k-points, bands at 12 k-points) on 16 vCPUs (AMD EPYC), summing to 4.0 min.", "r²SCAN+rVV10 single point with band energies, 2 runs (5 atoms, bands at 1 k-point): 3 s (75 k-points) and 4 s (144 k-points) on 4 vCPUs (AMD EPYC).", "HSE06 single point with band energies (5 atoms, 144 k-points, bands at 1 k-point): 10 s on 16 vCPUs (AMD EPYC).", "HSE06 single point, 3 runs (cell with vacuum): from 27 s (10 atoms, 9 k-points) to 18 min (30 atoms, 6 k-points) on 16 vCPUs (AMD EPYC), summing to 23 min.", "HSE06 single point, unfinished (60 atoms, 4 k-points, cell with vacuum): 5.0 h on 32 vCPUs (AMD EPYC).", "Together these used 171 vCPU-hours.", "These runs were for 4 cuts of its faces together."]}}